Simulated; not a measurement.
{"formula": "Rh2O3", "space_group": "Pbca", "property": "effective masses", "method": {"name": "r²SCAN without spin–orbit coupling or phonons, as the bare bands' conductivity masses, averaged over each edge's carriers at 300 K", "program": "The DFT code and BoltzTraP2 26.3.1"}, "notes": ["A carrier's mass is the harmonic mean over directions.", "The distance to the next band is the least at one k-point, among the states within 0.1 eV of the edge.", "Coordinates of k are in the reciprocal axes of the conventional cell."], "caution": "Some of these results are doubtful; see the notes after them.", "values": {"electron_mass_mₑ": 1.6, "electron_masses_by_direction_mₑ": {"along b": 0.94, "along a": 1.8, "along c": 4.5}, "electron_density_of_states_mass_mₑ": 2.3, "effective_density_of_conduction_states_at_300_K_per_cm3": 8.6e+19, "conduction_bottom_at": "Γ", "distance_to_the_next_conduction_band_eV": 0.0, "hole_mass_mₑ": 4.6, "hole_masses_by_direction_mₑ": {"along b": 3.6, "along a": 4.5, "along c": 6.7}, "hole_density_of_states_mass_mₑ": 6.2, "effective_density_of_valence_states_at_300_K_per_cm3": 3.9e+20, "valence_top_at": "near k = (0.13, 0, 0)", "distance_to_the_next_valence_band_eV": 0.0}, "structure": {"cell": {"a": 5.159, "b": 5.452, "c": 14.738}, "sites": [["Rh", "8c", 0.0008, 0.1795, 0.0758], ["Rh", "8c", 0.0008, 0.25, 0.8217], ["O", "8c", 0.1431, 0.1108, 0.2028], ["O", "8c", 0.1509, 0.6589, 0.5522], ["O", "8c", 0.1993, 0.533, 0.8756]], "relaxed_in": "r²SCAN", "starting_structure": "a calculated one from the Materials Project"}, "ground_state": {"method": "r²SCAN", "program": "dft", "energy_above_hull_meV_per_atom": 0, "magnetic_order": "none"}, "notes_on_the_results": {"notes": ["The gap of these bands, 0.94 eV, is well under HSE06's with spin–orbit coupling, 2.40, but HSE06 can overstate the gaps of such compounds, so either may be the nearer.", "The remaining notes are on the crystal's structure and ground state.", "In our tests on compounds of Rh, Ir, Pd, Pt or Au with oxygen or a halogen, so narrow a gap in r²SCAN was typically 45 to 65% narrower than HSE06's, which may itself be too wide."], "on_the_method": {"known_error": "We have no test on bands as narrow as its holes', whose masses depend strongly on the functional, and whose real carriers often hop as small polarons."}}, "run_times": {"this_property": ["r²SCAN single point with band energies, 7 runs (40 atoms, 60 k-points): from 11 s (bands at 1 k-point) to 1.9 min (bands at 320 k-points) on 16 vCPUs (AMD EPYC), summing to 6.7 min.", "BoltzTraP2, band interpolation and Boltzmann transport (40 atoms, 20 bands, 456 irreducible k-points): 18 s on 4 vCPUs (AMD EPYC).", "Together these used 1.8 vCPU-hours."]}}